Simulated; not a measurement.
{"formula": "HfZrFe", "space_group": "C2/m", "property": "relaxed structure and formation energy", "method": {"name": "r²SCAN", "program": "dft", "known_error": "On magnetic metals in our tests, it missed measured formation enthalpies by 0.08 eV per atom and volumes by 2% on average. Its competing phases and elements may have used any of our builds. Put on one zero, their energies agreed within 0.13 meV per atom in nine of ten, but about one magnetic run in fifty ended in another state."}, "notes": ["A learned potential took the relaxation's first steps, and DFT finished it. No distortion of lower symmetry was looked for, except any that an order of spins or orbitals brings, so the crystal may be unstable against one.", "The values with spin–orbit coupling rest on a further run, with no atom moved and the spins started along c. All the others leave it out.", "The hull is built from a list of measured and predicted phases of these elements, in the same method. Most of those were relaxed by a learned potential and then loosely by DFT, which in a few left the potential's cell as it was.", "In our tests the cohesive energies of 22 transition metals missed by 0.4 eV per atom on average, and a compound carries its elements' errors in proportion.", "The states at the Fermi level are averaged over about 0.1 eV.", "The formation energy is relative to hcp Hf, ω-Zr (lower in r²SCAN than its usual form) and ferromagnetic bcc Fe.", "Our list of phases has no other structure of this formula, so none was compared.", "r²SCAN puts the magnetic metals Cr, Fe and Co too low in energy beside many of their compounds, so one that has been made can seem unstable, most of all where that element is among its competing phases. In our tests, the formation energies of CoSb, Co₂P, Zr₂Co, HfCo₂, FeGe, FeSi and Cr₃Si lay about 0.1 to 0.2 eV per atom above measured ones, but those of Pt's alloys with Cr or Fe (CrPt₃, FePt, FePt₃ and Fe₃Pt) lay about as far below.", "r²SCAN can give a metal moments that are too large, or that the real one lacks, and can choose the wrong order."], "values": {"formation_energy_eV_per_atom": 0.018, "energy_above_hull_meV_per_atom": 161, "cohesive_energy_eV_per_atom": 5.55, "band_gap_eV": 0.0, "states_at_fermi_level_per_eV_per_atom": 0.77, "unenhanced_sommerfeld_coefficient_mJ_per_K2_per_mol_of_atoms": 1.82, "density_g_per_cm3": 9.61, "volume_Å3_per_atom": 18.76, "magnetic_order": "antiferromagnetic", "kind_of_order_is_decided_in_this_method": true, "net_moment_μB_per_formula_unit": 0.0, "formation_energy_with_spin_orbit_eV_per_atom": 0.013, "band_gap_with_spin_orbit_eV": 0.0, "states_at_fermi_level_with_spin_orbit_per_eV_per_atom": 0.79, "dimensions_of_bonding": 3, "is_polar": false, "nearest_neighbours_Å": {"Zr–Fe": 2.57, "Hf–Fe": 2.61}, "neighbours": {"Hf": "5 Fe (2 at 2.61, 2 at 2.78 and 1 at 3.30 Å), 5 Zr (2 at 3.26, 2 at 3.36 and 1 at 3.45 Å) and 5 Hf (3 at 3.30 and 2 at 3.38 Å)", "Zr": "3 Fe (2 at 2.57 and 1 at 2.77 Å), 5 Zr (1 at 3.04, 2 at 3.18 and 2 at 3.30 Å) and 5 Hf (2 at 3.26, 2 at 3.36 and 1 at 3.45 Å)", "Fe": "3 Zr (2 at 2.57 and 1 at 2.77 Å), 5 Hf (2 at 2.61, 2 at 2.78 and 1 at 3.30 Å) and 1 Fe at 2.69 Å [2 more Fe at 3.30 Å]"}, "lowest_mixture_of_other_formulas": [{"formula": "HfFe2", "space_group": "Fd-3m", "share_of_atoms": 0.5, "formation_energy_eV_per_atom": -0.256, "structure_is_from": "the Materials Project"}, {"formula": "HfZr2", "space_group": "P6/mmm", "share_of_atoms": 0.5, "formation_energy_eV_per_atom": -0.03, "structure_is_from": "OQMD"}], "energy_above_that_mixture_meV_per_atom": 161}, "structure": {"cell": {"a": 10.973, "b": 3.299, "c": 7.469, "beta": 123.65}, "sites": [["Hf", "4i", 0.0886, 0, 0.3794], ["Zr", "4i", 0.3405, 0, 0.9288], ["Fe", "4i", 0.3647, 0, 0.3185]], "relaxed_in": "r²SCAN", "before_relaxation": {"source": "a calculated one from the Alexandria database", "space_group": "C2/m", "cell": {"a": 10.856, "b": 3.41, "c": 7.364, "beta": 125.16}, "sites": [["Hf", "4i", 0.0877, 0, 0.3721], ["Zr", "4i", 0.3315, 0, 0.921], ["Fe", "4i", 0.3639, 0, 0.3317]]}}, "run_times": {"relaxation_and_ground_state": ["The learned potential PET-OMat, first guess at the structure, which DFT may not use (6 atoms): 7 s on 4 vCPUs (AMD EPYC).", "r²SCAN single point, 7 runs (6 atoms): from 15 s (432 k-points, light settings) to 41 s (432 k-points, spin-polarised, light settings) on 4 vCPUs (Intel Xeon), summing to 3.6 min.", "r²SCAN single point, 19 runs (spin-polarised): from 11 s (6 atoms, 480 k-points, light settings) to 62 s (12 atoms, 240 k-points, light settings) on 16 vCPUs (Intel Xeon), summing to 9.3 min.", "r²SCAN relaxation, 4 runs (spin-polarised): from 27 s (6 atoms, 375 k-points, 7 steps) to 2.1 min (12 atoms, 180 k-points, 8 steps) on 16 vCPUs (Intel Xeon), summing to 4.8 min.", "r²SCAN single point, 2 runs (6 atoms, spin-polarised, light settings): 81 s (384 k-points) and 1.8 min (375 k-points) on 4 vCPUs (Intel Xeon).", "r²SCAN single point (6 atoms, 400 k-points, spin-polarised, light settings): 35 s on 16 vCPUs (Intel Xeon).", "r²SCAN single point with band energies (12 atoms, 400 k-points, bands at 289 k-points, spin-polarised): 93 s on 16 vCPUs (Intel Xeon).", "r²SCAN single point with density of states (12 atoms, 108 k-points, 864-point k-mesh for the density of states, spin-polarised): 28 s on 16 vCPUs (Intel Xeon).", "r²SCAN+SOC single point with density of states (12 atoms, 108 k-points, 864-point k-mesh for the density of states): 2.7 min on 16 vCPUs (Intel Xeon).", "Together these used 5.6 vCPU-hours."]}}